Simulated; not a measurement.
{"formula": "CsRuIO6", "space_group": "P312", "property": "relaxed structure and formation energy", "method": {"name": "r²SCAN", "program": "dft", "known_error": "On oxides and halides in our tests, it missed measured formation enthalpies by 0.07 eV per atom and volumes by 1% on average. Its competing phases and elements may have used any of our builds. Put on one zero, their energies agreed within 0.13 meV per atom in nine of ten, but about one magnetic run in fifty ended in another state."}, "notes": ["A learned potential took the relaxation's first steps, and DFT finished it. No distortion of lower symmetry was looked for, except any that an order of spins or orbitals brings, so the crystal may be unstable against one.", "The values with spin–orbit coupling rest on a further run, with no atom moved and the spins started along c. All the others leave it out.", "The hull is built from a list of measured and predicted phases of these elements, in the same method. Most of those were relaxed by a learned potential and then loosely by DFT, which in a few left the potential's cell as it was.", "In our tests the cohesive energies of 22 transition metals missed by 0.4 eV per atom on average, and a compound carries its elements' errors in proportion.", "The formation energy is relative to bcc Cs, hcp Ru, solid I₂ and O₂ molecules.", "Our list of phases has no other structure of this formula, so none was compared.", "The magnetic orders were compared without spin–orbit coupling, which is strong on Ru, and can change which is lowest.", "r²SCAN can choose the wrong magnetic order, or give one to a crystal that really has none."], "caution": "Some of these results are doubtful; see the notes after them.", "values": {"formation_energy_eV_per_atom": -0.934, "energy_above_hull_meV_per_atom": 35, "cohesive_energy_eV_per_atom": 3.74, "band_gap_eV": 0.65, "gap_is_direct": false, "least_direct_gap_eV": 0.67, "density_g_per_cm3": 4.73, "volume_Å3_per_atom": 17.83, "magnetic_order": "ferromagnetic", "kind_of_order_is_decided_in_this_method": false, "net_moment_μB_per_formula_unit": 2.0, "formation_energy_with_spin_orbit_eV_per_atom": -0.925, "band_gap_with_spin_orbit_eV": 0.62, "dimensions_of_bonding": 3, "is_polar": false, "nearest_neighbours_Å": {"I–O": 1.92, "Ru–O": 1.99, "Cs–O": 3.07}, "neighbours": {"Cs": "6 O at 3.07 Å [6 more O at 3.94 Å]", "Ru": "6 O at 1.99 Å [RuO₆ octahedron, angles 77 to 100°]", "I": "6 O at 1.92 Å [IO₆ octahedron, angles 81 to 100°]", "O": "1 I at 1.92 Å, 1 Ru at 1.99 Å (I–O–Ru 101°) and 1 Cs at 3.07 Å"}, "lowest_mixture_of_other_formulas": [{"formula": "CsIO3", "space_group": "Pmn2_1", "share_of_atoms": 0.556, "formation_energy_eV_per_atom": -1.02, "structure_is_from": "the Materials Project"}, {"formula": "Ru2O5", "space_group": "C2/c", "share_of_atoms": 0.389, "formation_energy_eV_per_atom": -1.031, "structure_is_from": "Alexandria"}, {"formula": "O2", "space_group": "C2/m", "share_of_atoms": 0.056, "formation_energy_eV_per_atom": -0.028, "structure_is_from": "the Materials Project"}], "energy_above_that_mixture_meV_per_atom": 35}, "structure": {"cell": {"a": 5.222, "c": 6.793}, "sites": [["Cs", "1a", 0, 0, 0], ["Ru", "1d", "1/3", "2/3", 0.5], ["I", "1f", "2/3", "1/3", 0.5], ["O", "6l", 0.3924, 0.0091, 0.6613]], "relaxed_in": "r²SCAN", "before_relaxation": {"source": "a calculated one from the Alexandria database", "space_group": "P312", "cell": {"a": 5.304, "c": 6.832}, "sites": [["Cs", "1a", 0, 0, 0], ["Ru", "1d", "1/3", "2/3", 0.5], ["I", "1f", "2/3", "1/3", 0.5], ["O", "6l", 0.3897, 0.0033, 0.6633]]}}, "notes_on_the_results": {"notes": ["Another state ties with parallel spins, which are shown by convention.", "Through its 6 O, Ru shares edges with 3 I. Through its 6 O, I shares edges with 3 Ru. That count leaves out Cs.", "The magnetic order is undecided, since the lowest states are too close to rank with confidence.", "The band gap is indirect, from a point near k = (0.66, −0.33, 0.15) to M. Both edges of the gap belong to the minority spin. The least direct gap within one spin lies at a point near k = (0.66, −0.33, 0.23). Here k is in the reciprocal axes of the conventional cell.", "Without a U, the gap in r²SCAN of a compound with moments on an open d shell can be several times too narrow."]}, "run_times": {"relaxation_and_ground_state": ["The learned potential PET-MAD, first guess at the structure, which DFT may not use (9 atoms): 14 s on 4 vCPUs (AMD EPYC).", "r²SCAN single point, 8 runs: from 13 s (9 atoms, 150 k-points, light settings) to 53 s (9 atoms, 294 k-points, spin-polarised) on 4 vCPUs (Intel Xeon), summing to 3.6 min.", "r²SCAN single point, 5 runs (spin-polarised): from 12 s (18 atoms, 90 k-points, light settings) to 53 s (36 atoms, 48 k-points, light settings) on 16 vCPUs (Intel Xeon), summing to 2.0 min.", "r²SCAN relaxation (9 atoms, 294 k-points, spin-polarised, 7 steps): 25 s on 16 vCPUs (Intel Xeon).", "r²SCAN single point with band energies (9 atoms, 294 k-points, bands at 98 k-points, spin-polarised): 20 s on 16 vCPUs (Intel Xeon).", "r²SCAN single point with band energies, 3 runs (9 atoms, spin-polarised): from 23 s (81 k-points, bands at 15 k-points) to 52 s (294 k-points, bands at 30 k-points) on 4 vCPUs (Intel Xeon), summing to 1.9 min.", "r²SCAN+SOC single point with band energies (9 atoms, 81 k-points, bands at 15 k-points): 13 s on 16 vCPUs (Intel Xeon).", "Together these used 70 vCPU-minutes."]}}